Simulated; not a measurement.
{"formula": "Ba2FeSnO6", "space_group": "Fm-3m", "property": "Mössbauer parameters", "of": {"nucleus": "119Sn"}, "method": {"name": "r²SCAN", "program": "dft", "known_error": "In our tests its isomer shifts missed 27 measured ones by 0.12 mm/s on average, and its splittings were typically a quarter off, and too large for tin(II)."}, "notes": ["The parameters are for atoms at rest. Velocities are for the γ ray of 23.87 keV. They are calculated without the U, on the structure and in the magnetic order that r²SCAN+U gave.", "The hyperfine field rests on the calculated magnetic order, leaves out its orbital and dipolar parts, and isn't given as a value. At Sb in Pd₂MnSb it was 15% too large (Phys. Rev. C 13, OSTI 7362589).", "The isomer shift is against CaSnO₃ or SnO₂, from the density at the nucleus by a straight line that is fitted to the measured shifts of 27 sites. How well it ranks similar crystals hasn't been tested.", "The values leave out spin–orbit coupling.", "The remaining notes are on the crystal's structure and ground state.", "r²SCAN+U can choose the wrong magnetic order, or give one to a crystal that really has none."], "caution": "The crystal's structure or ground state is in some doubt; see the notes after the results.", "structure": {"cell": {"a": 8.105}, "sites": [["Ba", "8c", 0.25, 0.25, 0.25], ["Fe", "4a", 0, 0, 0], ["Sn", "4b", 0.5, 0.5, 0.5], ["O", "24e", 0.2445, 0, 0]], "relaxed_in": "r²SCAN+U (U = 2.5 eV on Fe)", "starting_structure": "a calculated one from the Alexandria database"}, "values": {"sites": {"Sn": {"isomer_shift_mm_per_s": 0.24, "quadrupole_splitting_mm_per_s": 0, "contact_hyperfine_field_T": null}}}, "ground_state": {"method": "r²SCAN+U", "program": "dft", "energy_above_hull_meV_per_atom": 57, "magnetic_order": "ferromagnetic"}, "notes_on_the_results": {"notes": ["At Sn the calculation gives a contact hyperfine field of +89.5 T, counted as positive along the crystal's net spin moment.", "By Löwdin's projections, Sn's valence shell holds 0.77 s and 1.51 p electrons. These counts move charge from anions to cations, so they compare only between sites with like neighbours, and to about 0.03 electron. In a few test crystals an s electron was worth about +3.6 mm/s of shift, and a p electron −0.4.", "The remaining notes are on the crystal's structure and ground state.", "The Fe ions lie on a symmetry axis and, by a rough count from the net moment, may have their d level partly filled. Uniform strains that split it led to no clearly lower state, but no run started from a Jahn–Teller distortion that alternates from ion to ion. So r²SCAN+U could have missed a gap that needs such a distortion, or an order of the orbitals or charges.", "The electrons with a U may settle in several states, and this is the lowest that a search found in this cell.", "The crystal comes out as a metal with its U, which suits insulators: a U favours moments, and an order of charges or orbitals that would open a gap can be missed."]}, "run_times": {"this_property": ["r²SCAN single point, 3 runs (10 atoms, spin-polarised): from 9 s (4×4×4 k-mesh) to 28 s (9×9×9 k-mesh) on 4 vCPUs (AMD EPYC), summing to 61 s.", "r²SCAN single point with electric field gradients (10 atoms, 14×14×14 k-mesh, spin-polarised): 20 s on 16 vCPUs (AMD EPYC).", "r²SCAN single point with electric field gradients (10 atoms, 11×11×11 k-mesh, spin-polarised): 33 s on 4 vCPUs (AMD EPYC).", "Together these used 12 vCPU-minutes."]}}